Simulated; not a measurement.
{"formula": "Mg", "space_group": "P6_3/mmc", "property": "the elastic constants, and the bulk, shear and Young's moduli", "method": {"name": "small strains, starting from the crystal as relaxed in optB86b-vdW", "program": "VASP 6.6.1", "run_in": "optB86b-vdW", "as_run": ["VASP strained the relaxed crystal, in optB86b-vdW."], "in_general": "The cell is strained slightly along each independent direction, its atoms are relaxed, and the elastic constants are read from the stresses, in the ground state's own method and magnetic order. The moduli are Hill's means for a dense polycrystal at 0 K. They say how a perfect crystal gives at first, and nothing of when it yields or breaks. Our DFT code, VASP or ABINIT gives the forces and stresses, and our own scripts fit the constants to them. Outside our DFT code they also relax the atoms, and they correct VASP's stress for its cutoff."}, "notes": ["VASP strained the relaxed crystal, in optB86b-vdW."], "values": {"bulk_modulus_in_GPa": 36, "shear_modulus_in_GPa": 18, "Young's_modulus_in_GPa": 46}, "structure": {"cell": {"a": 3.174, "c": 5.212}, "sites": [["Mg", "2c", "1/3", "2/3", 0.25]], "relaxed_in": "optB86b-vdW", "starting_structure": "a measured one from the Crystallography Open Database"}, "notes_on_the_results": {"notes": ["Elastic constants in GPa (atoms relaxed under strains of about 2%, x along a and y in the plane of a and b): C₁₁ = 61.2, C₁₂ = 27.7, C₁₃ = 20.7, C₃₃ = 62.0, C₄₄ = 17.4.", "A polycrystal, by Hill's mean: bulk modulus 35.8 GPa, shear modulus 17.9 GPa, Young's modulus 46.1 GPa, Poisson's ratio 0.29."]}, "run_times": {"this_calculation": ["The learned potential PET-OMat, finite-difference Hessian to precondition DFT's relaxation, 4 runs (2 atoms): 1 to 12 s each on 4 vCPUs (AMD EPYC), summing to 25 s.", "VASP, optB86b-vdW relaxation in a fixed cell for the elastic constants, 4 runs (2 atoms, 10,816 k-points): from 42 s (1 step) to 7.5 min (3 steps) on 16 vCPUs, summing to 14 min.", "Together these used 3.9 vCPU-hours."]}}